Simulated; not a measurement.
{"formula": "SrRh2Si", "space_group": "Pmmn", "property": "plasma frequency and Fermi velocity", "method": {"name": "r²SCAN", "program": "The DFT code and BoltzTraP2 26.3.1", "known_error": "In our tests on 28 metals, its plasma frequencies missed the measured ones by 13% in the median and were mostly too high, most of all in the magnets Fe and FeSn, at 1.7 and 2.6 times the measured."}, "notes": ["BoltzTraP2 interpolated the bands from 236 irreducible k-points. The sums over the Fermi surface are at 300 K, without spin–orbit coupling. The plasma frequency is Drude's, unscreened. All electrons are taken to have one mean free path λ, which isn't calculated. Correlations that make electrons heavier are left out."], "caution": "The crystal's structure or ground state is in some doubt; see the notes after the results.", "structure": {"origin_choice": 2, "cell": {"a": 3.997, "b": 6.076, "c": 6.449}, "sites": [["Sr", "2a", 0.25, 0.25, 0.1141], ["Rh", "4e", 0.25, 0.0288, 0.6438], ["Si", "2b", 0.25, 0.75, 0.374]], "relaxed_in": "r²SCAN", "starting_structure": "a calculated one from the Alexandria database"}, "values": {"plasma_frequency_eV": 3.02, "rms_fermi_velocity_1e5_m_per_s": 4.22, "resistivity_times_mean_free_path_1e-16_ohm_m2": 24.3, "lowest_plasma_frequency_eV": 2.01, "highest_plasma_frequency_eV": 3.61, "resistivity_times_mean_free_path_along_best_axis_1e-16_ohm_m2": 18.3, "resistivity_times_mean_free_path_along_worst_axis_1e-16_ohm_m2": 49.8}, "ground_state": {"method": "r²SCAN", "program": "dft", "energy_above_hull_meV_per_atom": 94, "magnetic_order": "none"}, "notes_on_the_results": {"notes": ["The plasma frequency is 3.61 eV along a, 3.22 along b and 2.01 along c, with a root mean square of 3.02. On their own k-mesh, these sums have 0.39 states per eV and atom at the Fermi level.", "The resistivity times λ is 18.3 × 10⁻¹⁶ Ω m² along a, 20.6 along b and 49.8 along c, with a harmonic mean of 24.3.", "The remaining notes are on the crystal's structure and ground state.", "Another structure of this formula, one built by analogy with a form of CaRh₂Si, in space group P6_3/mmc, lies 84 meV per atom below the crystal."]}, "run_times": {"this_property": ["r²SCAN single point with band energies (8 atoms, 280 k-points, bands at 96 k-points): 23 s on 4 vCPUs (Intel Xeon).", "r²SCAN single point with band energies, 2 runs (8 atoms, 280 k-points): 10 s (bands at 236 k-points) and 11 s (bands at 320 k-points) on 16 vCPUs (Intel Xeon).", "BoltzTraP2, band interpolation and Boltzmann transport, 2 runs (8 atoms, 5 bands): 3 s (96 irreducible k-points) and 3 s (236 irreducible k-points) on 4 vCPUs (AMD EPYC).", "Together these used 7.5 vCPU-minutes."]}}